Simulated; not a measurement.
{"formula": "GeS2", "space_group": "I4_1/acd", "property": "point defect", "of": {"defect": "F on S's site", "site": ["S", "16d", 0, 0.25, 0.0137]}, "method": {"name": "r²SCAN+rVV10 supercell at one k-point, searched from several starting structures in PBEsol, corrected for its size, and set against HSE06's band edges", "program": "VASP 6.6.1, with our DFT code for the band edges and the permittivity, and pydefect 0.10.1 for the correction", "known_error": "Twenty donors' levels were 0.15 eV from measured ones on average, but the seven deeper than 0.1 eV were 0.4 off and the worst 1.4; formation energies were 0.5 eV off for Schottky and Frenkel pairs, nearly all in halides, and a like calculation of neutral oxygen vacancies was 0.8 eV off."}, "notes": ["The remaining notes are on the crystal's structure and ground state.", "The gap in r²SCAN+rVV10 is typically 20 to 30% too narrow, by our tests."], "caution": "Some of these results are doubtful; see the notes after them.", "structure": {"origin_choice": 2, "cell": {"a": 11.046, "c": 18.837}, "sites": [["Ge", "32g", 0.0943, 0.1247, 0.3109], ["S", "16d", 0, 0.25, 0.0137], ["S", "16e", 0.2125, 0, 0.25], ["S", "32g", 0.0307, 0.0136, 0.8759]], "relaxed_in": "r²SCAN+rVV10", "starting_structure": "a calculated one from the Materials Project"}, "values": {"host_band_gap_eV": 3.36, "stable_charges": [1, 0, -1], "transition_levels": [{"charges": "+1/0", "above_valence_band_eV": 1.64, "below_conduction_band_eV": 1.71}, {"charges": "0/-1", "above_valence_band_eV": 2.02, "below_conduction_band_eV": 1.33}], "formation_energy_with_fermi_level_at_valence_band_top_eV": {"+1": -0.37, "0": 1.27, "-1": 3.29}, "formation_energy_with_fermi_level_in_mid_gap_eV": 1.27, "growth_for_these_energies": {"favours_the_defect": "most", "chemical_potentials_from_elements_at_0_K_eV": {"F": -3.33, "S": -0.6}, "in_equilibrium_with": ["elemental Ge", "solid Ge₃F₈ from the Materials Project"]}, "unpaired_electrons": {"+1": 0, "0": 1, "-1": 0}, "capture_of_a_carrier": {"charge_before": 1, "captures": "electron", "zero_phonon_line_eV": 1.71, "relaxation_energy_eV": 0.99, "mean_phonon_energy_meV": 18, "huang_rhys_factor": 54.4, "classical_barrier_to_nonradiative_capture_eV": 0.13, "emission_peak_if_radiative_eV": 0.73, "emission_width_at_300_K_eV": 0.54}}, "ground_state": {"method": "r²SCAN+rVV10", "program": "our DFT code", "energy_above_hull_meV_per_atom": 0, "magnetic_order": "none"}, "notes_on_the_results": {"notes": ["Charges from +1 to −1 were calculated, in a supercell of 48 atoms whose images lie 11.0 Å apart. There, at one mean-value k-point, away from Γ, VASP relaxed twelve defect structures with PBEsol, and then, with r²SCAN+rVV10, the best at each charge that the defect held. A relaxation stops, often at its first step in the second functional, once it is predicted to gain under 4 meV more in the first or 8 meV in the second, and that gain is counted. One that runs out of steps may have up to 50 meV left. The size correction (after Kumagai and Oba) uses a static permittivity of 6.4 to 6.8 by axis. Of three sites it is on the one that is lowest at a charge of +1, by 0.00 and 0.23 eV in PBEsol. Its other charges were started only there, and on another site its levels may differ.", "Aligned by the mean electrostatic potential, HSE06's valence-band top lies 0.47 eV below r²SCAN+rVV10's, and its conduction-band bottom 0.31 eV above r²SCAN+rVV10's, whose gap is 2.58 eV with the supercell's settings. Unless it is said below, a deep level stays put while those edges move, so its depth changes by that edge's shift.", "At a charge of +1, it has 2 Ge at 2.00 Å, where S had 2 Ge at 2.23 Å, and lies 0.8 Å off the site. At a charge of 0, with one unpaired electron and 76% of the atoms' spin on one Ge and two S, it has 1 Ge at 1.80 Å, where S had 2 Ge at 2.23 Å (of which 1 Ge is now 2.59 Å away), and lies 0.7 Å off the site. At a charge of −1, it has 1 Ge at 1.82 Å, where S had 2 Ge at 2.23 Å (of which 1 Ge is now 2.95 Å away), and lies 0.9 Å off the site.", "At a charge of +1 the defect can capture an electron from the conduction-band bottom, which frees 1.71 eV. The atoms then move, by 6.3 amu^½ Å in mass-weighted distance, and give 0.99 eV to phonons, so the emission peaks at 0.73 eV. Of that relaxation, 0.08 eV is the correction for the cell's size, mostly for the ions' polarisation beyond it. The motion and its forces are only those within the cell. By the forces that set off that motion, the phonons' mean energy is 18 meV, and so the Huang–Rhys factor is 54. That makes the band 0.32 eV wide at half its height in the cold, and 0.54 eV at 300 K. The two states' parabolas cross 0.13 eV up, which is the classical barrier to capture without light. Any error in HSE06's gap passes into these energies. Stiff modes rule the phonons' mean energy, so the Huang–Rhys factor is a lower bound. In our tests in GaN, this method's emission peaks were 0.15 to 0.9 eV too low.", "F₂ is taken as no richer than at 1000 K and 1 bar, and all else is at 0 K. With the Fermi level less than 0.37 eV above the valence-band top, or less than 0.07 eV below the conduction-band bottom, its energy is below zero, so it would form until it had pushed the Fermi level back.", "Only the nearest neighbours are listed, so longer bonds may be left out. HSE06 often makes so wide a gap too narrow, by a few tenths of an eV or, in the widest, by over 2 eV, so levels may lie further from one edge or both than is given, and one just inside the true gap may be missed. The edges' error also passes into the formation energies of charged states, and of those with a shallow or localised carrier.", "Another form of this crystal is 2 meV per atom lower, so this one may be unstable to a distortion that this supercell can't hold."]}, "run_times": {"this_property": ["Our DFT code, r²SCAN single point (48 atoms, 2×2×2 k-mesh): 22 s on 4 vCPUs (AMD EPYC).", "Our DFT code, r²SCAN single point (48 atoms, 32 k-points): 20 s on 16 vCPUs (AMD EPYC).", "Our DFT code, r²SCAN single point with band energies, 4 runs (48 atoms): from 15 s (16 k-points, bands at 4 k-points) to 40 s (2×2×2 k-mesh, bands at 31 k-points) on 16 vCPUs (AMD EPYC), summing to 99 s.", "Our DFT code, HSE06 single point with band energies (48 atoms, 9 k-points, bands at 2 k-points): 3.8 min on 32 vCPUs (AMD EPYC).", "Our DFT code, r²SCAN DFPT Γ-point phonons, permittivity and Born charges with their ground state (48 atoms, 16 k-points, further k-points of its own for the field's response): 4.5 min on 16 vCPUs (AMD EPYC).", "pydefect, finite-size charge corrections, 12 runs: 2 to 3 s each on 4 vCPUs (Intel Xeon), summing to 27 s.", "Its runs, timed or not, include those on the perfect crystal, and any on an element, but not those behind its hull of competing phases."]}}